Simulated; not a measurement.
{"formula": "Ba2MgSi2O7", "space_group": "C2/c", "property": "point defect", "of": {"defect": "Mg vacancy"}, "method": {"name": "DD-RSH-CAM supercell at one k-point, with the atoms held where r²SCAN left them after a search in PBEsol, and corrected for its size", "program": "VASP 6.6.1, with our DFT code for the band gap and the permittivities, and pydefect 0.10.1 for the correction"}, "notes": ["Charges from +2 to −2 were calculated, in a supercell of 72 atoms whose images lie 9.6 Å apart. There, at one mean-value k-point, away from Γ, VASP relaxed 37 defect structures with PBEsol, and then, with r²SCAN, the best at each charge that the defect held. A relaxation stops, often at its first step in the second functional, once it is predicted to gain under 4 meV more in the first or 8 meV in the second, and that gain is counted. One that runs out of steps may have up to 50 meV left. The size correction (after Kumagai and Oba) uses a static permittivity of 7.3 to 9.7 by axis.", "Only the nearest neighbours are listed, so longer bonds may be left out.", "In our tests on nine oxides of Zn, Cd or main-group metals, DD-RSH-CAM's gap was always wider than the measured one, by 0.7 eV on average. So this gap may be too wide, and levels may lie nearer one edge or both than is given.", "The remaining notes are on the crystal's structure and ground state.", "The gap in r²SCAN is typically 20 to 30% too narrow, by our tests."], "caution": "Some of these results are doubtful; see the notes after them.", "values": {"host_band_gap_eV": 8.46, "stable_charges": null, "transition_levels": [{"charges": "+2/0", "above_valence_band_eV": null, "below_conduction_band_eV": null}, {"charges": "0/-1", "above_valence_band_eV": null, "below_conduction_band_eV": null}, {"charges": "-1/-2", "above_valence_band_eV": 3.58, "below_conduction_band_eV": 4.88}]}, "structure": {"cell": {"a": 8.429, "b": 10.739, "c": 8.463, "beta": 110.77}, "sites": [["Ba", "8f", 0.2264, 0.0437, 0.4742], ["Mg", "4e", 0, 0.7417, 0.25], ["Si", "8f", 0.1145, 0.2835, 0.1367], ["O", "4e", 0, 0.3343, 0.25], ["O", "8f", 0.0291, 0.3523, 0.9551], ["O", "8f", 0.1105, 0.1337, 0.132], ["O", "8f", 0.1983, 0.1567, 0.7673]], "relaxed_in": "r²SCAN", "starting_structure": "a calculated one from the Materials Project"}, "ground_state": {"method": "r²SCAN", "program": "our DFT code", "energy_above_hull_meV_per_atom": 0, "magnetic_order": "none"}, "notes_on_the_results": {"notes": ["VASP then ran DD-RSH-CAM on six of the defect's structures and on the perfect cell, with the atoms held. Those are the states that were stable in r²SCAN or might become so, and the hybrid hasn't tested any other charge. The valence-band top is the perfect cell's highest level, moved by r²SCAN's step from its k-point to the true top, and the gap of 8.5 eV is DD-RSH-CAM's by our DFT code. DD-RSH-CAM's share of exact exchange falls from 100% at short range to 35% at long range, which is the inverse of the crystal's electronic permittivity, and is half way between at 0.3 Å.", "The study in r²SCAN has these doubts. The closed shell at a charge of 0 came out unstable beside a stable open one, from whose structure it wasn't started. So a lower form or spin of it may have been missed, and its energy and levels aren't settled. By this method a hole also traps itself in the perfect crystal, by 0.79 eV, so no more than the rest of its depth binds it to the defect. The hybrid ran only on its structures, so a level beside a charge of 0 isn't settled here either.", "As the Fermi level rises through the gap, the defect's charge seems to go from +2 to 0, then −1, then −2. (+2/0) isn't settled, and came out 2.83 eV above the valence-band top and 5.63 eV below the conduction-band bottom. It takes more than one electron at once (negative U), and there the charge +1 lies 0.19 eV higher. (0/−1) isn't settled, and came out 3.09 eV above the valence-band top and 5.37 eV below the conduction-band bottom. (−1/−2) lies 3.58 eV above the valence-band top and 4.88 eV below the conduction-band bottom.", "Counting from the valence-band top, the study from r²SCAN's energies, in HSE06's gap of 6.3 eV, has (+2/+1) at 1.11 eV; (+1/−1) unsettled at 1.19 eV; (−1/−2) at 2.60 eV. That puts (+2/+1) 5.14 eV and (−1/−2) 3.65 eV below HSE06's conduction-band bottom. That study's energy at a charge of −1 isn't plain r²SCAN's, whose self-interaction tends to spread a carrier. The trapped hole's energy is taken from its orbital, as calculated in the same structure without that carrier. Not all of that study's levels are settled.", "At a charge of −2, its 4 nearest O (at first 1.95 Å away) move about 0.25 Å outwards. At a charge of −1, with one unpaired electron and 88% of the atoms' spin on one O, its 4 nearest O (at first 1.95 Å away) move about 0.2 Å outwards. At a charge of 0, its 4 nearest O (at first 1.95 Å away) move by up to 0.2 Å outwards and 0.3 Å inwards, and two O have formed a bond of 1.49 Å. At a charge of +2, one O atom nearby moves 1.2 Å, and then has 1 O at 1.50 Å and 1 Si at 1.76 Å, while 5 other O atoms move 0.8 to 1.2 Å, and 4 atoms have between them formed 2 O–O bonds of 1.50 Å.", "At a charge of +1, DD-RSH-CAM leaves a force of 1.9 eV/Å, net of any in the perfect cell, on an atom of a localised state that misses being stable by 0.19 eV, so that state might gain up to some tenths of an eV by relaxing. With self-interaction taken out, the study in r²SCAN traps a hole 2.60 eV from the valence-band top, at a charge of −1. Methods can differ by half an eV or more on such a carrier, even on one structure.", "At a charge of +1 and 0 at least one starting structure didn't settle, or rearranged the whole cell, and is left out. At a charge of 0 or above, the vacancy's holes can bond the anions around it in many ways. So further starting structures brought those anions together, or moved one towards the empty site. The most promising new structures, if any, were also relaxed in r²SCAN, and count where it finds them clearly lower. A still lower one isn't ruled out.", "Another form of this crystal is 1 meV per atom lower, so this one may be unstable to a distortion that this supercell can't hold."], "on_the_method": {"known_error": "This sort of defect wasn't checked systematically, but donors' levels deeper than 0.1 eV were 0.4 eV from measured ones on average, and anion vacancies' 0.2 eV."}}, "run_times": {"this_property": ["Our DFT code, r²SCAN DFPT permittivity and Born charges with their ground state (24 atoms, 30 k-points, further k-points of its own for the field's response): 19 s on 16 vCPUs (AMD EPYC).", "Our DFT code, RPA@r²SCAN dielectric matrix at one q-point with its ground state (24 atoms, 2 k-points, 1,494 empty bands, 150 eV screening cutoff): 41 s on 16 vCPUs (AMD EPYC).", "Our DFT code, DD-RSH-CAM single point (24 atoms, 18 k-points): 57 s on 16 vCPUs (AMD EPYC).", "Our DFT code, DD-RSH-CAM's screened stand-in single point with band energies (24 atoms, 18 k-points, bands at 1 k-point): 85 s on 16 vCPUs (Intel Xeon).", "Our DFT code, r²SCAN single point (24 atoms, 30 k-points): 12 s on 4 vCPUs (AMD EPYC).", "Our DFT code, HSE06 single point with band energies (24 atoms, 18 k-points, bands at 1 k-point): 72 s on 16 vCPUs (AMD EPYC).", "Our DFT code, r²SCAN single point with band energies (24 atoms, 63 k-points, bands at 4 k-points): 9 s on 16 vCPUs (AMD EPYC).", "Our DFT code, r²SCAN DFPT Γ-point phonons, permittivity and Born charges with their ground state (24 atoms, 30 k-points, further k-points of its own for the field's response): 49 s on 16 vCPUs (AMD EPYC).", "pydefect, finite-size charge corrections, 40 runs: 1 to 4 s each on 4 vCPUs (AMD EPYC), summing to 99 s.", "Its runs, timed or not, include those on the perfect crystal, and the semilocal search for the defect's structures."]}}